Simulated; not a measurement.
{"formula": "Ba3As4", "space_group": "Fdd2", "property": "electronic permittivity and Born charges", "method": {"name": "HSE06 perturbation theory, with the ions held, on the structure from r²SCAN+rVV10", "program": "dft", "known_error": "In our tests of HSE06 on 19 crystals without moments, the electronic permittivity was typically 2% from the measured one, and at worst 35% too low."}, "notes": ["The structure's stability wasn't tested in HSE06."], "caution": "Some of these results are doubtful; see the notes after them.", "structure": {"cell": {"a": 15.421, "b": 18.823, "c": 6.309}, "sites": [["Ba", "8a", 0, 0, 0], ["Ba", "16b", -0.001, 0.1675, 0.4907], ["As", "16b", 0.083, 0.0002, 0.4967], ["As", "16b", 0.0901, 0.3288, 0.498]], "relaxed_in": "r²SCAN+rVV10", "starting_structure": "a calculated one, made by putting other elements into a structure from the Materials Project or the Crystallography Open Database and relaxing it with the learned potential PET-OMat"}, "values": {"electronic_permittivity": null, "refractive_index": null, "principal_refractive_indices": null, "birefringence": null, "reflectance_below_the_gap": null, "electronic_polarisability_Å3_per_formula_unit": null, "electronic_permittivity_tensor": null, "born_charges_e": null}, "ground_state": {"method": "r²SCAN+rVV10", "program": "dft", "energy_above_hull_meV_per_atom": 0, "magnetic_order": "none"}, "notes_on_the_results": {"notes": ["Those differ slightly, which adds to the error of any difference between the runs, and can by itself fail a check.", "The numbers that follow are only as calculated, and are too unsure to count as results. The response to a field didn't converge with the k-points of our usual mesh, and no finer one was run.", "Electronic permittivity ε∞, with the ions held: 9.55 along a, 8.07 along b and 7.31 along c, with a mean of 8.31. Well below the gap and above the vibrations, the mean gives a refractive index of 2.883, and the birefringence is 0.388.", "Born charges in e, as means over directions: Ba1 +2.35 (principal values +1.22, +2.90 and +2.92), Ba2 +2.55 (principal values +1.90, +2.74 and +2.99), As1 −1.10 (principal values −1.81, −1.46 and −0.04), As2 −2.62 (principal values −3.44, −2.42 and −1.99).", "Where the gap without exact exchange is narrow or closed, as it is here, HSE06's electronic permittivity can be far off.", "The remaining notes are on the crystal's structure and ground state.", "At its size, the gap in r²SCAN+rVV10 is typically 20 to 40% too narrow, by our tests, and can be under half the real one."]}, "run_times": {"this_property": ["HSE06 single point (14 atoms, 24 k-points): 74 s on 16 vCPUs (Intel Xeon).", "HSE06 DFPT permittivity and Born charges with their ground state (14 atoms, 24 k-points): 57 min on 32 vCPUs (Intel Xeon).", "r²SCAN DFPT permittivity and Born charges with their ground state (14 atoms, 24 k-points): 3.9 min on 16 vCPUs (Intel Xeon).", "r²SCAN DFPT permittivity and Born charges with their ground state (14 atoms, 81 k-points, further k-points of its own for the field's response): 2.3 min on 16 vCPUs (Intel Xeon).", "Together these used 33 vCPU-hours."]}}